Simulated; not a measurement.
{"formula": "LaNiIrAl5", "space_group": "Imm2", "property": "electric field gradients and quadrupole couplings", "method": {"name": "r²SCAN", "program": "our DFT code", "known_error": "These runs use's own PAW data, which differ from the ground state's."}, "notes": ["The gradients are for atoms at rest. Vzz is the tensor's principal value of largest size. A coupling is the size of eQVzz/h, for the isotope's tabulated quadrupole moment Q (Stone, IAEA, INDC(NDS)-0833, 2021). A site's number counts its element's sites in the structure's order.", "Spin–orbit coupling is left out, which can move the gradients at and beside Ir. In our tests it moved some heavy elements' by next to nothing, and Bi's in Bi₂Se₃ by over half.", "At La, Ni, Al1, Al2 and Al3, a coarser mesh of k-points may change the gradient by up to a quarter, or by 0.04 × 10²¹ V/m² where it is small."], "caution": "Some of these results are doubtful; see the notes after them.", "values": {"sites": {"La": {"Vzz_1e21_V_per_m2": 15.6, "asymmetry": 0.17, "isotope": "139La", "quadrupole_coupling_size_MHz": 77.6, "highest_NQR_line_MHz": 16.6}, "Ni": {"Vzz_1e21_V_per_m2": -1.77, "asymmetry": 0.96, "isotope": "61Ni", "quadrupole_coupling_size_MHz": 6.94, "highest_NQR_line_MHz": 3.96}, "Ir": {"Vzz_1e21_V_per_m2": 2.99, "asymmetry": 0.2, "Vzz_axis": "along a", "isotope": "191Ir", "quadrupole_coupling_size_MHz": 59.1, "highest_NQR_line_MHz": 29.7}, "Al1": {"Vzz_1e21_V_per_m2": -5.83, "asymmetry": 0.05, "isotope": "27Al", "quadrupole_coupling_size_MHz": 20.7, "highest_NQR_line_MHz": 6.2}, "Al2": {"Vzz_1e21_V_per_m2": -2.28, "asymmetry": 0.77, "isotope": "27Al", "quadrupole_coupling_size_MHz": 8.07, "highest_NQR_line_MHz": 2.22}, "Al3": {"Vzz_1e21_V_per_m2": 2.61, "asymmetry": 0.28, "isotope": "27Al", "quadrupole_coupling_size_MHz": 9.25, "highest_NQR_line_MHz": 2.73}}}, "structure": {"cell": {"a": 4.062, "b": 7.143, "c": 9.821}, "sites": [["La", "2a", 0, 0, 0], ["Ni", "2b", 0, 0.5, 0.2428], ["Ir", "2b", 0, 0.5, 0.7705], ["Al", "2b", 0, 0.5, 0.0124], ["Al", "4d", 0, 0.1849, 0.6648], ["Al", "4d", 0, 0.1928, 0.3425]], "relaxed_in": "r²SCAN", "starting_structure": "a calculated one from the Open Quantum Materials Database"}, "ground_state": {"method": "r²SCAN", "program": "our DFT code", "energy_above_hull_meV_per_atom": 36, "magnetic_order": "none"}, "notes_on_the_results": {"notes": ["By Löwdin's projections in our DFT code, Ir's d orbitals hold 8.25 electrons, and dxy + dx²−y² − (dxz + dyz)/2 − dz² is −0.03, with z along the axis of Vzz. These counts move charge from anions to cations, so they compare only between sites with like neighbours, and to about 0.03 electron. A positive imbalance makes Vzz more positive, but uneven p orbitals, which aren't counted, often outweigh it.", "The gradient at Ir is less sure than the known error says.", "The gradient at Ni is less sure than the known error says. In our repeats of gradients over 0.3 × 10²¹ V/m² that passed our other checks, our DFT code's and VASP's sizes differed by over a quarter at 17 of 48 sites of Ni, against 4% of the sites of most other elements.", "Where the asymmetry is near 1, Vzz's sign and axis say little."]}, "run_times": {"this_property": ["Our DFT code, r²SCAN single point with electric field gradients (8 atoms, 2,880 k-points): 2.3 min on 4 vCPUs (Intel Xeon).", "Our DFT code, r²SCAN single point with electric field gradients on a coarser k-mesh as a check (8 atoms, 1,536 k-points): 35 s on 4 vCPUs (Intel Xeon).", "Our DFT code, r²SCAN single point (8 atoms, 640 k-points): 35 s on 4 vCPUs (AMD EPYC).", "Together these used 14 vCPU-minutes."]}}